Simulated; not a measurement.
{"formula": "CeAc(BO3)2", "space_group": "C2/c", "property": "effective masses", "method": {"name": "r²SCAN+U without spin–orbit coupling or phonons, as the bare bands' conductivity masses, averaged over each edge's carriers at 300 K", "program": "The DFT code and BoltzTraP2 26.3.1"}, "notes": ["A carrier's mass is the harmonic mean over directions.", "The distance to the next band is the least at one k-point, among the states within 0.1 eV of the edge.", "A density-of-states mass is that of one band with both spins which would hold as many carriers.", "Spin–orbit coupling on its heavy atoms can change the masses markedly.", "The moments are held in their order, which a real crystal may have lost at 300 K. Another order, even of nearly the same energy, can halve or double a heavy mass.", "Values are capped at 50 mₑ. A heavier mass is only rough, and the interpolation's noise can make it far too light.", "These masses can depend strongly on the U, and with the same U two codes differed by a quarter in one of our tests. Real carriers in such a crystal may hop as small polarons, which are left out.", "Coordinates of k are in the reciprocal axes of the conventional cell.", "The remaining notes are on the crystal's structure and ground state.", "In our tests on UO₂, CeO₂ and CeF₃, the gap in r²SCAN+U was about 1 to 3 eV too narrow (against the measured gaps in Chen and Kaltsoyannis, J. Phys. Chem. C 126, 11426, 2022; Lukens et al., Chemical Science, 2023; and Itoh et al., Journal of Luminescence, 2009).", "r²SCAN+U can choose the wrong magnetic order, or give one to a crystal that really has none."], "caution": "Some of these results are doubtful; see the notes after them.", "values": {"electron_mass_mₑ": 19, "electron_masses_by_direction_mₑ": {"at 5° from c": 10, "at 5° from the normal to the bc plane": 29, "along b": 34}, "electron_density_of_states_mass_mₑ": 7.3, "effective_density_of_conduction_states_at_300_K_per_cm3": 5e+20, "conduction_bottom_at": "zone-boundary point k = (0, 1, 0)", "distance_to_the_next_conduction_band_of_its_spin_eV": 0.01, "distance_to_the_conduction_bottom_of_the_other_spin_eV": 0.71, "hole_mass_mₑ": "over 50", "hole_masses_by_direction_mₑ": {"at 2° from c": 42, "along b": "over 50", "at 2° from the normal to the bc plane": "over 50"}, "hole_density_of_states_mass_mₑ": 21, "effective_density_of_valence_states_at_300_K_per_cm3": 2.4e+21, "valence_top_at": "zone-boundary point k = (0, 1, 0)", "distance_to_the_next_valence_band_of_its_spin_eV": 0.0, "distance_to_the_valence_top_of_the_other_spin_eV": 2.5}, "structure": {"cell": {"a": 8.55, "b": 9.913, "c": 6.736, "beta": 110.18}, "sites": [["Ce", "4e", 0, 0.0977, 0.25], ["Ac", "4e", 0, 0.6513, 0.25], ["B", "8f", 0.2429, 0.3845, 0.216], ["O", "8f", 0.1026, 0.118, 0.6269], ["O", "8f", 0.1591, 0.2658, 0.1499], ["O", "8f", 0.1862, 0.4971, 0.6098]], "relaxed_in": "r²SCAN+U (U = 1 eV on Ce)", "starting_structure": "a calculated one from the Alexandria database"}, "ground_state": {"method": "r²SCAN+U", "program": "dft", "energy_above_hull_meV_per_atom": 21, "magnetic_order": "ferromagnetic", "kind_of_order_is_decided_in_this_method": false}, "notes_on_the_results": {"notes": ["Holes, whose edge lies at the zone-boundary point k = (0, 1, 0): 42.1 mₑ at 2° from c, 320 along b and 420 at 2° from the normal to the bc plane, with a harmonic mean of 100. Their density-of-states mass, that of one band with both spins which would hold as many carriers as all their valleys do, is 21.0 mₑ. At the edge's own wavevector, the next band of its spin lies 0.05 eV lower. Among the states within 0.1 eV of the edge, that vertical distance falls to zero. The other spin's edge lies about 2.50 eV lower.", "HSE06 puts the conduction bottom at Γ, so the electrons' masses may differ from these.", "The gap of these bands, 1.95 eV, is well under HSE06's, 4.26, so their edges may be other states than the real ones, or have other shapes.", "The conduction band may be cerium's 4f, which r²SCAN misplaces.", "A check of the slopes at some points suggests that the interpolation makes the holes about 8% too heavy.", "The remaining notes are on the crystal's structure and ground state.", "The magnetic order is undecided, since the lowest states are too close to rank with confidence.", "The gap depends on the order: in r²SCAN+U and on the same k-points, another state, with opposed spins and no net moment, has a gap that is 0.12 eV wider."], "on_the_method": {"known_error": "We have no test on magnets or on bands as narrow as its electrons' and holes', whose masses depend strongly on the functional and the U, and whose real carriers often hop as small polarons."}}, "run_times": {"this_property": ["r²SCAN+U single point with band energies, 4 runs (20 atoms, 160 k-points, spin-polarised): from 54 s (bands at 63 k-points) to 2.1 min (bands at 320 k-points) on 16 vCPUs (Intel Xeon), summing to 6.2 min.", "BoltzTraP2, band interpolation and Boltzmann transport (20 atoms, 8 bands, 102 irreducible k-points): 3 s on 4 vCPUs (AMD EPYC).", "Together these used 99 vCPU-minutes."]}}